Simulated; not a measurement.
{"formula": "PdPtAuSn", "space_group": "I-4m2", "property": "optical response and colour of a metal", "method": {"name": "r²SCAN", "program": "dft", "known_error": "In our tests on 21 metals, its reflectance near 633 nm missed the measured one by 4 percentage points in the median, but by 19 to 28 in copper, TiN and AuAl₂, and in an earlier test by 38 in VN."}, "notes": ["The spectrum is that of independent particles, without local fields or spin–orbit coupling. The free electrons' damping isn't calculated, but taken as 0.1 eV. The transitions between bands are smeared by 0.1 eV, and their lifetimes, which would smooth peaks and dips, are left out.", "A reflectance is a flat surface's at normal incidence, and the colour is that of its mirror reflection in daylight. They and ε are means over polarisations. The film is free-standing and has that mean ε, and the sunlight is AM1.5G. The sphere is far smaller than the wavelength, and a value for a range is a mean over photon energy.", "r²SCAN puts the filled d bands of Au too high, so any transitions from them begin too low, in a true metal by some tenths of an eV.", "The lowest plasmon is taken as the first energy at which ε₁ rises through zero with an ε₂ under 2, or under 5 if that zero is sharp. The strongest peak of energy loss can lie far higher. Over 8 eV ε₁ often grazes zero, so the plasmon can be many eV wide, and another zero could have counted. Its energy hasn't been tested against measurement."], "structure": {"cell": {"a": 4.19, "c": 7.705}, "sites": [["Pd", "2a", 0, 0, 0], ["Pt", "2b", 0, 0, 0.5], ["Au", "2c", 0, 0.5, 0.25], ["Sn", "2d", 0, 0.5, 0.75]], "relaxed_in": "r²SCAN", "starting_structure": "a calculated one from the Alexandria database"}, "values": {"unscreened_plasma_energy_of_free_electrons_eV": 6.52, "least_unscreened_plasma_energy_over_polarisations_eV": 5.82, "polarisation_of_plasmon_and_onset": "along c", "lowest_plasmon_eV": 20.26, "interband_onset_eV": null, "reflectance_percent": {"450 nm": 49, "550 nm": 49, "633 nm": 49, "650 nm": 50}, "permittivity_at_633_nm": {"ε1": -0.75, "ε2": 13}, "interband_ε2": {"0.5 eV": 55, "0.75 eV": 25, "1 eV": 14, "1.25 eV": 11, "1.5 eV": 10, "2 eV": 13, "3 eV": 11, "5 eV": 8.0}, "plasmonic_quality_−ε1/ε2_at_633_nm": 0.06, "colour_CIELAB": {"L*": 75, "a*": -1, "b*": 1, "C*": 1}, "sunlight_absorbed_by_an_opaque_piece_percent": 38, "daylight_through_a_10_nm_film_percent": 31, "width_of_hyperbolic_range_eV": 0.0, "absorption_of_a_small_sphere_in_water_um2_per_um3": {"400 to 700 nm": 19, "700 to 1350 nm": 7.3}, "mean_interband_ε2_from_800_to_2500_nm": 20}, "ground_state": {"method": "r²SCAN", "program": "dft", "energy_above_hull_meV_per_atom": 99, "magnetic_order": "none"}, "notes_on_the_results": {"notes": ["The free electrons' plasma energy is 6.52 eV (5.8 across c and 7.7 along c). The plasmon is given for light polarised along c, where the crystal conducts best. That polarisation's ε₁ first rises through zero at 3.93 eV, but with an ε₂ of 7.5 that is too damped to count as a plasmon. The lowest zero that is sharp, or has little loss, is the plasmon at 20.26 eV.", "Up to 8 eV, the mean ε₂ of the transitions between bands has a local peak of 14 at 2.3 eV. For light polarised along c, the ε₂ of the transitions between bands is already over 1 at 0.3 eV, the lowest energy that is looked at, so no onset is given. A clear window, in which it stays under 1 just above the plasmon, is looked for only where the plasmon lies under 5 eV.", "At 633 nm, by axis, ε is 1.6 + 14i across c and −5.5 + 12i along c. Depending on the polarisation, it reflects 46% across c and 57% along c, a contrast of 11 points.", "The absorption of a small sphere of it in water has no strong, clear peak between 0.5 and 5 eV, but rises to 48 μm² per μm³ by 5 eV. The sphere's plasmon needs ε₁ near −3.5 and a small ε₂.", "From 1.71 eV to 3.72 eV, ε₁ is negative for one polarisation and positive for another, and that is the widest of several such stretches. But to count as hyperbolic it has to be larger in size than ε₂ in both, and no such range is 0.05 eV wide. Within that stretch it comes nearest at 2.16 eV, where ε is 2.4 + 14i across c and −3.9 + 14i along c."]}, "run_times": {"this_property": ["r²SCAN single point with independent-particle optics (4 atoms, 864 k-points, 67 bands, k·p interpolation between the k-points): 50 s on 4 vCPUs (AMD EPYC)."]}}